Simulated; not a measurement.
{"series": "Ions by the loss of thf from MCl3(thf), in the gas", "what_changes": "the central atom, M", "about": "These values are gathered from the members' own records, and the series may have further members that aren't given here. A pair of members is compared in the methods that have both. The methods disagree on it if two put it in opposite orders, each by more than any stated margin, and it's otherwise too close to tell if one is within that margin. Signs are counted likewise. A percentage is null where the mean size is within the margin. Agreement between methods doesn't show that they're right.", "quantities": [{"quantity": "the threshold at 0 K of dissociative ionisation, in eV", "methods_and_checks": ["A threshold is the least energy that an electron has to bring for the parts at rest, with no barrier or resonance calculated, and a negative one means that the step gives out energy. Single points in PySCF, in a triple-zeta basis with diffuse functions (quadruple zeta for CCSD(T)), on ωB97X-D3(BJ) structures, with a shared spin–orbit shift and, unless the value is vertical, zero-point energy. A member may never have been made. Each ion has the lowest form that any start reached. Other isomers weren't searched for, and may lie lower. The check that follows covers only the members that are marked as within it. On 16 measured thresholds of dissociative ionisation (of halomethanes, three hydrides and three carbonyls), ωB97M-V is off by a mean of 0.25 eV (2.1%), which passes the limit of 3% that was set beforehand, as do its trends."], "members": [{"member": "e⁻ + ScCl3(thf) → ScCl3⁺ + THF + 2 e⁻", "ωB97M-V": 12.6, "PBE0-D3(BJ)": 12.35, "r²SCAN-D4": 12.3, "B2GP-PLYP-D3(BJ)": 12.73}, {"member": "e⁻ + YCl3(thf) → YCl3⁺ + THF + 2 e⁻", "ωB97M-V": 12.2, "PBE0-D3(BJ)": 11.95, "r²SCAN-D4": 11.88, "B2GP-PLYP-D3(BJ)": 12.31}, {"member": "e⁻ + LaCl3(thf) → LaCl3⁺ + THF + 2 e⁻", "ωB97M-V": 11.5, "PBE0-D3(BJ)": 11.27, "r²SCAN-D4": 11.18, "B2GP-PLYP-D3(BJ)": 11.6}, {"member": "e⁻ + BCl3(thf) → BCl3⁺ + THF + 2 e⁻", "ωB97M-V": 12.19, "PBE0-D3(BJ)": 11.94, "r²SCAN-D4": 11.82, "B2GP-PLYP-D3(BJ)": 12.16, "CCSD(T)": 12.34}, {"member": "e⁻ + AlCl3(thf) → AlCl3⁺ + THF + 2 e⁻", "ωB97M-V": 12.99, "PBE0-D3(BJ)": 12.75, "r²SCAN-D4": 12.71, "B2GP-PLYP-D3(BJ)": 13.03, "CCSD(T)": 13.16}, {"member": "e⁻ + InCl3(thf) → InCl3⁺ + THF + 2 e⁻", "ωB97M-V": 12.2, "PBE0-D3(BJ)": 11.93, "r²SCAN-D4": 11.94, "B2GP-PLYP-D3(BJ)": 12.24}], "agreement": {"margin": 0.05, "all methods": {"on_each_member's_sign": {"agree": 6, "disagree": 0}, "on_each_pair's_order": {"agree": 12, "disagree": 1, "too_close_to_tell": 2}}, "PBE0-D3(BJ) against ωB97M-V": {"on_each_member's_sign": {"agree": 6, "disagree": 0}, "on_each_pair's_order": {"agree": 12, "disagree": 0, "too_close_to_tell": 3}, "mean_difference": -0.248, "mean_absolute_difference_as_percent_of_the_mean_size": 2.0, "mean_absolute_difference_in_changes_between_members_as_percent_of_their_mean_size": 2.6}, "r²SCAN-D4 against ωB97M-V": {"on_each_member's_sign": {"agree": 6, "disagree": 0}, "on_each_pair's_order": {"agree": 12, "disagree": 0, "too_close_to_tell": 3}, "mean_difference": -0.308, "mean_absolute_difference_as_percent_of_the_mean_size": 2.5, "mean_absolute_difference_in_changes_between_members_as_percent_of_their_mean_size": 7.9}, "B2GP-PLYP-D3(BJ) against ωB97M-V": {"on_each_member's_sign": {"agree": 6, "disagree": 0}, "on_each_pair's_order": {"agree": 12, "disagree": 0, "too_close_to_tell": 3}, "mean_difference": 0.065, "mean_absolute_difference_as_percent_of_the_mean_size": 0.6, "mean_absolute_difference_in_changes_between_members_as_percent_of_their_mean_size": 12.3}, "CCSD(T) against ωB97M-V": {"on_each_member's_sign": {"agree": 2, "disagree": 0}, "on_each_pair's_order": {"agree": 1, "disagree": 0}, "mean_difference": 0.16, "mean_absolute_difference_as_percent_of_the_mean_size": 1.3, "mean_absolute_difference_in_changes_between_members_as_percent_of_their_mean_size": 2.5}}}, {"quantity": "the threshold at 0 K of dissociative attachment, with the electron on what remains, in eV", "methods_and_checks": ["A threshold is the least energy that an electron has to bring for the parts at rest, with no barrier or resonance calculated, and a negative one means that the step gives out energy. Single points in PySCF, in a triple-zeta basis with diffuse functions (quadruple zeta for CCSD(T)), on ωB97X-D3(BJ) structures, with a shared spin–orbit shift and, unless the value is vertical, zero-point energy. A member may never have been made. Each ion has the lowest form that any start reached. Other isomers weren't searched for, and may lie lower. Thresholds of attachment aren't checked against measurements."], "members": [{"member": "e⁻ + ScCl3(thf) → ScCl3⁻ + THF", "ωB97M-V": -0.25, "PBE0-D3(BJ)": -0.24, "r²SCAN-D4": -0.19, "B2GP-PLYP-D3(BJ)": 0.0}, {"member": "e⁻ + YCl3(thf) → YCl3⁻ + THF", "ωB97M-V": 0.15, "PBE0-D3(BJ)": 0.0, "r²SCAN-D4": -0.03, "B2GP-PLYP-D3(BJ)": 0.18}, {"member": "e⁻ + LaCl3(thf) → LaCl3⁻ + THF", "ωB97M-V": 0.02, "PBE0-D3(BJ)": -0.13, "r²SCAN-D4": -0.18, "B2GP-PLYP-D3(BJ)": 0.03}, {"member": "e⁻ + BCl3(thf) → BCl3⁻ + THF", "ωB97M-V": 0.37, "PBE0-D3(BJ)": 0.12, "r²SCAN-D4": 0.03, "B2GP-PLYP-D3(BJ)": 0.3, "CCSD(T)": 0.3}, {"member": "e⁻ + AlCl3(thf) → AlCl3⁻ + THF", "ωB97M-V": 0.37, "PBE0-D3(BJ)": 0.1, "r²SCAN-D4": 0.12, "B2GP-PLYP-D3(BJ)": 0.32, "CCSD(T)": 0.3}, {"member": "e⁻ + InCl3(thf) → InCl3⁻ + THF", "ωB97M-V": -1.24, "PBE0-D3(BJ)": -1.34, "r²SCAN-D4": -1.37, "B2GP-PLYP-D3(BJ)": -1.18}], "agreement": {"margin": 0.05, "all methods": {"on_each_member's_sign": {"agree": 2, "disagree": 0, "too_close_to_tell": 4}, "on_each_pair's_order": {"agree": 13, "disagree": 0, "too_close_to_tell": 2}}, "PBE0-D3(BJ) against ωB97M-V": {"on_each_member's_sign": {"agree": 4, "disagree": 0, "too_close_to_tell": 2}, "on_each_pair's_order": {"agree": 14, "disagree": 0, "too_close_to_tell": 1}, "mean_difference": -0.152, "mean_absolute_difference_as_percent_of_the_mean_size": 38.8, "mean_absolute_difference_in_changes_between_members_as_percent_of_their_mean_size": 18.4}, "r²SCAN-D4 against ωB97M-V": {"on_each_member's_sign": {"agree": 3, "disagree": 0, "too_close_to_tell": 3}, "on_each_pair's_order": {"agree": 13, "disagree": 0, "too_close_to_tell": 2}, "mean_difference": -0.173, "mean_absolute_difference_as_percent_of_the_mean_size": 48.3, "mean_absolute_difference_in_changes_between_members_as_percent_of_their_mean_size": 23.7}, "B2GP-PLYP-D3(BJ) against ωB97M-V": {"on_each_member's_sign": {"agree": 4, "disagree": 0, "too_close_to_tell": 2}, "on_each_pair's_order": {"agree": 13, "disagree": 0, "too_close_to_tell": 2}, "mean_difference": 0.0383, "mean_absolute_difference_as_percent_of_the_mean_size": 19.6, "mean_absolute_difference_in_changes_between_members_as_percent_of_their_mean_size": 19.4}, "CCSD(T) against ωB97M-V": {"on_each_member's_sign": {"agree": 2, "disagree": 0}, "on_each_pair's_order": {"agree": 0, "disagree": 0, "too_close_to_tell": 1}, "mean_difference": -0.07, "mean_absolute_difference_as_percent_of_the_mean_size": 18.9, "mean_absolute_difference_in_changes_between_members_as_percent_of_their_mean_size": null}}}]}